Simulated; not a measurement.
{"formula": "CuSb3(PO4)6", "space_group": "R3", "property": "Bader charges", "method": {"name": "r²SCAN, with Bader's analysis of the density", "program": "our DFT code", "known_error": "In our tests on over 100 crystals, our DFT code's and VASP's mean charges of an element differed by 0.01 e in the median, and by about 0.3 e at most, in perchlorates, where our DFT code's match a calculation with all the electrons."}, "notes": ["Sites are numbered by element in the order of the structure's list, and are given only where an element's atoms differ by 0.05 e or more.", "A Bader charge is not an oxidation state: in a salt it's usually smaller, and in an alloy it also counts how the atoms share the space.", "Our own script averages the atoms' charges, and gives any maximum of the density on a bond between two like atoms of a non-metal or metalloid to those atoms.", "The values leave out spin–orbit coupling.", "The remaining notes are on the crystal's structure and ground state.", "r²SCAN can choose the wrong magnetic order, or give one to a crystal that really has none."], "caution": "The crystal's structure or ground state is in some doubt; see the notes after the results.", "values": {"mean_charges_e": {"Cu": 1.67, "Sb": 3.3, "P": 3.91, "O": -1.46}, "charges_of_unlike_sites_e": {"O1": -1.45, "O2": -1.46, "O3": -1.43, "O4": -1.49, "O5": -1.49, "O6": -1.45, "O7": -1.47, "O8": -1.44}, "mean_basin_volumes_Å3": {"Cu": 7.3, "Sb": 8.4, "P": 2.8, "O": 15.5}}, "structure": {"cell": {"a": 8.249, "c": 22.212}, "sites": [["Cu", "3a", 0, 0, -0.0001], ["Sb", "3a", 0, 0, 0.2087], ["Sb", "3a", 0, 0, 0.4937], ["Sb", "3a", 0, 0, 0.7016], ["P", "9b", 0.0036, 0.2839, 0.0983], ["P", "9b", 0.0052, 0.7126, 0.6022], ["O", "9b", 0.0324, 0.2022, 0.4404], ["O", "9b", 0.0849, 0.2223, 0.752], ["O", "9b", 0.0887, 0.2221, 0.0501], ["O", "9b", 0.1347, 0.6661, 0.208], ["O", "9b", 0.1439, 0.4616, 0.8266], ["O", "9b", 0.1657, 0.7001, 0.9292], ["O", "9b", 0.1963, 0.7526, 0.3177], ["O", "9b", 0.2011, 0.7589, 0.6155]], "relaxed_in": "r²SCAN", "starting_structure": "a calculated one from the Alexandria database"}, "ground_state": {"method": "r²SCAN", "program": "our DFT code", "energy_above_hull_meV_per_atom": 0, "magnetic_order": "ferromagnetic", "kind_of_order_is_decided_in_this_method": false}, "notes_on_the_results": {"notes": ["The basins leave out 4% of the cell, where the density is under 0.001 electrons per bohr³.", "The remaining notes are on the crystal's structure and ground state.", "Learned potentials relaxed some other structures of this formula and put them higher, and DFT didn't calculate them, so one may still be lower.", "The magnetic order is undecided, since the lowest states are too close to rank with confidence. The spins lie 8.2 Å or more apart and hardly couple, so they would be paramagnetic at all but the lowest temperatures.", "Without a U, the gap in r²SCAN of a compound with moments on an open d shell can be several times too narrow."]}, "run_times": {"this_property": ["Our DFT code, r²SCAN single point with Bader charges (34 atoms, 128 k-points, spin-polarised): 79 s on 16 vCPUs (AMD EPYC)."]}}